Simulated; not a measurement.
{"formula": "K3Tb2BiTe6", "space_group": "C2/m", "property": "band gap", "method": {"name": "HSE06, without phonons or spin–orbit coupling, but for the values that name the coupling", "program": "Our DFT code (and our DFT code for the ground state's spin–orbit coupling)", "known_error": "In our tests on 56 compounds of Tl, Pb or Bi, HSE06 without spin–orbit coupling missed the measured gap by 0.5 eV on average, and was usually too wide."}, "notes": ["HSE06's band edges were sought on its k-mesh, at points where the ground state's bands lie at or near their edges, and where its own levels pointed to a narrower gap. So a place that symmetry doesn't fix is usually taken from those bands, and is only rough.", "Real 4f levels can lie within the gap, and absorb light below it.", "In our tests on 16 gaps under 4 eV, HSE06 with the coupling was 0.2 eV narrower than measured on average, and it can be 1 eV narrower in an ionic crystal.", "Coordinates of k are in the reciprocal axes of the conventional cell.", "The remaining notes are on the crystal's structure and ground state.", "Tb is calculated as trivalent, with its 4f electrons held in the core, so their moment and levels are left out. Its PAW file is pslibrary's, regenerated with an added f projector that was set by agreement with VASP."], "structure": {"cell": {"a": 7.798, "b": 13.504, "c": 8.506, "beta": 107.79}, "sites": [["K", "2a", 0, 0, 0], ["K", "4g", 0, 0.3352, 0], ["Tb", "4h", 0, 0.1669, 0.5], ["Bi", "2d", 0, 0.5, 0.5], ["Te", "4i", 0.2335, 0, 0.7122], ["Te", "8j", 0.2396, 0.3315, 0.7131]], "relaxed_in": "r²SCAN+rVV10", "starting_structure": "a calculated one from the Alexandria database"}, "values": {"band_gap_eV": 2.64, "gap_type": "indirect", "valence_top_at": "near k = (0.09, 0, −0.04)", "conduction_bottom_at": "zone-boundary point k = (0, 1, 0)", "least_direct_gap_eV": 2.93, "least_direct_gap_at": "near k = (0.02, 0.41, −0.03)", "band_gap_with_spin_orbit_eV": 1.93, "least_direct_gap_with_spin_orbit_eV": 1.95}, "ground_state": {"method": "r²SCAN+rVV10", "program": "Our DFT code, and our DFT code for spin–orbit coupling", "energy_above_hull_meV_per_atom": 4, "band_gap_eV": 2.26, "band_gap_with_spin_orbit_eV": 1.55, "magnetic_order_without_4f_moments": "none"}, "notes_on_the_results": {"notes": ["The gap with spin–orbit coupling is HSE06's, less the 0.71 eV that the coupling takes from the gap in r²SCAN+rVV10 on this structure. That is only an estimate. The least direct gap with it is estimated in the same way. HSE06 itself wasn't run with the coupling, which the build that ran it can't add with 4f electrons in the core.", "The remaining notes are on the crystal's structure and ground state.", "The earlier builds can't add it with PAW files that hold 4f electrons in the core. The two runs' gaps are 1.54 eV with the coupling and 2.25 eV without it, and the gap that is given adds that change to the ground state's own."]}, "run_times": {"this_property": ["Our DFT code, HSE06 single point with band energies (12 atoms, 3×3×3 k-mesh, bands at 9 k-points): 5.9 min on 16 vCPUs (Intel Xeon)."]}}